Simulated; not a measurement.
{"formula": "AuSb2", "space_group": "P-3m1", "property": "optical response and colour of a metal", "method": {"name": "r²SCAN+rVV10", "program": "dft", "known_error": "In our tests on 21 metals, its reflectance near 633 nm missed the measured one by 4 percentage points in the median, but by 19 to 28 in copper, TiN and AuAl₂, and in an earlier test by 38 in VN."}, "notes": ["The spectrum is that of independent particles, without local fields or spin–orbit coupling. The free electrons' damping isn't calculated, but taken as 0.1 eV. The transitions between bands are smeared by 0.1 eV, and their lifetimes, which would smooth peaks and dips, are left out.", "A reflectance is a flat surface's at normal incidence, and the colour is that of its mirror reflection in daylight. They and ε are means over polarisations. The film is free-standing and has that mean ε, and the sunlight is AM1.5G. The sphere is far smaller than the wavelength, and a value for a range is a mean over photon energy.", "r²SCAN+rVV10 puts the filled d bands of Au too high, so any transitions from them begin too low, in a true metal by some tenths of an eV.", "The lowest plasmon is taken as the first energy at which ε₁ rises through zero with an ε₂ under 2, or under 5 if that zero is sharp. The strongest peak of energy loss can lie far higher. Over 8 eV ε₁ often grazes zero, so the plasmon can be many eV wide, and another zero could have counted. Its energy hasn't been tested against measurement."], "caution": "The crystal's structure or ground state is in some doubt; see the notes after the results.", "structure": {"cell": {"a": 4.116, "c": 5.006}, "sites": [["Au", "1a", 0, 0, 0], ["Sb", "2d", "1/3", "2/3", 0.2942]], "relaxed_in": "r²SCAN+rVV10", "starting_structure": "a calculated one from the Alexandria database"}, "values": {"unscreened_plasma_energy_of_free_electrons_eV": 8.83, "least_unscreened_plasma_energy_over_polarisations_eV": 8.57, "polarisation_of_plasmon_and_onset": "none, as they are those of the mean ε", "lowest_plasmon_eV": 15.92, "interband_onset_eV": null, "reflectance_percent": {"450 nm": 86, "550 nm": 87, "633 nm": 87, "650 nm": 87}, "permittivity_at_633_nm": {"ε1": -41, "ε2": 21}, "interband_ε2": {"0.5 eV": 65, "0.75 eV": 66, "1 eV": 61, "1.25 eV": 52, "1.5 eV": 44, "2 eV": 19, "3 eV": 5.5, "5 eV": 2.3}, "plasmonic_quality_−ε1/ε2_at_633_nm": 1.9, "colour_CIELAB": {"L*": 95, "a*": 0, "b*": 1, "C*": 1}, "sunlight_absorbed_by_an_opaque_piece_percent": 14, "daylight_through_a_10_nm_film_percent": 14, "width_of_hyperbolic_range_eV": 0.0, "absorption_of_a_small_sphere_in_water_um2_per_um3": {"400 to 700 nm": 5.2, "700 to 1350 nm": 1.5}, "mean_interband_ε2_from_800_to_2500_nm": 57}, "ground_state": {"method": "r²SCAN+rVV10", "program": "dft", "energy_above_hull_meV_per_atom": 33, "magnetic_order": "none"}, "notes_on_the_results": {"notes": ["The free electrons' plasma energy is 8.83 eV (9.0 across c and 8.6 along c). With the transitions between bands, the lowest plasmon lies at 15.92 eV, where the mean ε₁ rises through zero and ε₂, with the free electrons' part, is 0.69.", "Up to 8 eV, the mean ε₂ of the transitions between bands has a local peak of 4.1 at 6.9 eV. It is already over 1 at 0.3 eV, the lowest energy that is looked at, so no onset is given. A clear window, in which it stays under 1 just above the plasmon, is looked for only where the plasmon lies under 5 eV.", "Between 0.5 and 5 eV, a small sphere of it in water absorbs with its most prominent peak at 4.72 eV, where its cross-section for each volume is 259 μm² per μm³ and ε is −3.7 + 1.9i for the polarisation that absorbs most. The sphere's plasmon needs ε₁ near −3.5 and a small ε₂.", "The remaining notes are on the crystal's structure and ground state.", "The crystal lies 33 meV per atom above another structure of this formula, a measured one (COD 9016730) in space group Pa-3."]}, "run_times": {"this_property": ["r²SCAN+rVV10 single point with independent-particle optics (3 atoms, 972 k-points, 48 bands, k·p interpolation between the k-points): 60 s on 4 vCPUs (Intel Xeon)."]}}